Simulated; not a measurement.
{"material": "amorphous SiO₂/largely crystalline HfO₂ with an oxide layer of 50% Mg and 50% Po, at 10.9×10¹⁴ cations/cm²", "family": "thinner and thicker dipole layers between amorphous silica and largely crystalline hafnia", "design": {"dopant": "Mg", "codopant": "Po", "share": 50, "cations": 12}, "added_cations_1e14_per_cm2": {"Mg": 5.44, "Po": 5.44}, "method": "Learned potentials made this structure. NEP89 quenched the two films, and PET-MAD relaxed them, and then, with every mass set to 25 u, melted the middle of the stack at 5000 K, held it at 3200 K for 4.5 ps, cooled it to 1400 K in 9 ps and then to 100 K, and relaxed it. r²SCAN at 500 eV (PAW, Γ point, dipole correction) then relaxed it for up to 12 steps, towards 0.12 eV/Å. Atoms tagged 0 stayed where the potentials put them, and those tagged 2 moved as one body. The undoped stacks' and crystalline oxides' values were calculated beforehand in the DFT code, with the same PAW files. A threshold shift is the vacuum step of a blank, which is the same stack with a layer of HfO₂, less this stack's. The blank's layer has as many cations as this one. What HSE06 adds to the blank is taken from a blank with eight. No cell was tested for whether bonds still join the silica to the hafnia.", "check_against_measurements": "At this dose the method failed its check. With La, Al and Y, mean shifts from the blank were 0.37 V off, where predicting no shift gives 0.29, though the three came out in the measured order. From the stack with no layer, which wasn't the check's zero, they were 0.20 V off. The measured values were interpolated or scaled from other doses, and the other elements and quantities are unchecked at this one. Measured with Mg alone, in other stacks: −0.2 V (Ritzenthaler et al., ICICDT 2015) and −0.5 V (Sato et al., VLSI Symposium 2008), both at unknown doses. No measured shift was compared for Po.", "limits": "There is no silicon channel, gate metal or fixed charge, and the layer was put at the interface by hand. The potentials have no explicit long-range electrostatics. PET-MAD's energies favour large dipoles more than r²SCAN's do, so it probably exaggerates differences between layers. The slab's free faces can set its gap. The melt's height is fixed by an assumed volume for each oxide, which the added thickness mostly repeats.", "note": "This is one small glass. Its step scatters from glass to glass by 0.6 to 1.2 V, depending on the layer, so only the mean of many is a prediction. A state's shares are as the DFT code divides it among the atoms, and another division would give other shares.", "zero_of_the_shifts": "The blank only adds HfO₂ to HfO₂, which should shift nothing, yet its vacuum step lies 0.41 ± 0.05 V from that of the stack with no layer, for an unknown cause. So the zero of these shifts is unsure by about that much, and those from the blank were mostly more negative than the measured ones.", "threshold_shift_of_all_cells_V": {"mean": -0.661, "standard_error": 0.072, "cells": 127, "mean_from_the_stack_with_no_layer": -0.252}, "r2SCAN": {"vacuum_step_hafnia_less_silica_eV": -2.311, "slab_gap_eV": 2.741, "highest_filled_state_shares": {"Si": 0.04, "O": 0.95, "Hf": 0.0, "Mg": 0.01, "Po": 0.0}, "lowest_empty_state_shares": {"Si": 0.01, "O": 0.45, "Hf": 0.03, "Mg": 0.0, "Po": 0.51}, "threshold_shift_V": 0.727, "largest_force_left_eV_per_angstrom": 0.116, "dopants": {"Mg": {"effective_coordination_number": 4.12, "oxygen_bond_angstrom": 2.004, "share_of_its_oxygens_on_Si": 0.42, "share_of_its_oxygens_on_Hf": 0.53}, "Po": {"effective_coordination_number": 3.95, "oxygen_bond_angstrom": 2.104, "share_of_its_oxygens_on_Si": 0.3, "share_of_its_oxygens_on_Hf": 0.57}}, "Si_O_Si_bridges": 41, "oxygens_on_one_Si": 14, "O_O_bonds": 0}, "structure_from_the_learned_potentials": {"cell_angstrom": [10.5, 10.5, 30.0], "elements": "Si Si O O O O O Si O O Si O O O Si O O O Si O O Si Si O O O O Si O O O O Si O Si O Si O Si O O O O O Si O Si Si Si O O Si Si O O O O O O Si O O O O O Si O Si Si O Si O O O O Hf O Hf Hf Hf O O O O O O Hf Hf Hf O O O Hf Hf Hf O O O O O Hf O O O O Hf Hf O O Hf O Hf O O O Hf Hf O O O Hf Hf O O Hf O Hf Hf O Hf O Hf O O O O O O O O O O O O O O O Mg Mg Po Mg O O O O O Mg Po Mg Po O Po Po O Mg O O O Po O O O O O", "tags": "000111010100000011001001000110110001111011011111100000000101101100010110222122122112112112122112112122221111222212121212121111222122111111112222111111111111111111111111111111", "positions_angstrom": [[7.484, 8.54, 6.22], [7.099, 0.85, 6.208], [1.597, 6.34, 5.877], [6.629, 2.353, 13.867], [5.48, 4.298, 12.244], [8.056, 0.013, 11.605], [4.735, 9.194, 8.886], [1.119, 10.069, 12.818], [6.748, 2.186, 5.342], [0.168, 10.459, 11.532], [2.865, 2.581, 6.345], [6.34, 3.605, 7.452], [8.898, 7.745, 6.266], [1.711, 3.65, 5.908], [1.023, 4.974, 6.519], [5.766, 0.5, 7.108], [9.314, 6.764, 15.882], [0.69, 0.343, 14.137], [5.43, 6.338, 5.983], [4.28, 2.982, 5.705], [6.836, 2.296, 11.231], [6.027, 9.98, 8.358], [9.657, 0.68, 8.038], [9.92, 2.968, 11.557], [5.428, 6.012, 7.598], [2.886, 7.628, 7.834], [1.308, 4.886, 8.121], [5.016, 4.879, 10.747], [1.458, 6.245, 10.441], [9.919, 5.189, 6.327], [6.627, 0.375, 9.516], [1.001, 8.401, 12.933], [6.574, 5.019, 8.235], [10.076, 2.051, 8.833], [5.82, 3.424, 5.912], [1.583, 2.993, 10.149], [6.683, 0.685, 11.072], [3.556, 1.285, 10.287], [8.113, 7.823, 15.511], [6.456, 7.503, 5.554], [2.723, 10.262, 12.397], [9.976, 4.646, 9.728], [7.07, 8.876, 7.768], [6.674, 7.078, 15.71], [6.736, 3.264, 12.512], [6.369, 4.907, 9.826], [9.565, 4.117, 12.677], [3.812, 0.874, 11.874], [9.367, 9.752, 10.826], [3.097, 2.569, 7.944], [2.08, 8.963, 5.748], [1.762, 10.338, 6.579], [2.645, 7.499, 6.23], [8.332, 1.097, 7.228], [2.472, 10.2, 8.022], [7.482, 9.965, 5.408], [10.321, 6.966, 8.278], [2.505, 8.741, 10.202], [4.007, 6.961, 5.54], [0.516, 5.795, 9.212], [9.245, 8.204, 11.061], [2.395, 1.121, 5.824], [9.405, 10.114, 9.222], [3.997, 3.882, 10.026], [0.201, 0.15, 6.908], [9.241, 6.435, 7.157], [7.943, 5.784, 7.848], [10.482, 3.101, 10.019], [3.154, 8.936, 8.756], [8.398, 8.396, 14.052], [3.049, 2.655, 9.57], [5.884, 4.93, 5.256], [5.641, 4.053, 22.728], [5.644, 7.554, 22.721], [8.169, 0.56, 22.922], [0.308, 7.525, 20.449], [8.166, 7.558, 22.919], [4.385, 0.553, 24.305], [2.838, 9.43, 19.271], [9.634, 4.056, 24.317], [2.915, 7.55, 22.912], [4.479, 5.841, 20.565], [1.43, 0.528, 18.917], [0.394, 0.566, 22.724], [5.039, 4.423, 15.439], [1.564, 5.838, 21.041], [4.386, 4.052, 24.311], [5.814, 0.483, 20.477], [8.615, 2.536, 17.665], [5.675, 2.306, 24.685], [6.625, 2.509, 17.447], [0.39, 4.054, 22.734], [9.635, 7.557, 24.306], [8.252, 5.596, 18.93], [0.321, 4.197, 20.561], [3.235, 2.299, 24.74], [9.19, 3.554, 19.516], [3.503, 5.21, 17.621], [0.426, 9.308, 24.668], [7.165, 7.436, 19.043], [1.803, 9.304, 23.201], [0.392, 7.552, 22.723], [2.919, 0.557, 22.915], [3.236, 9.302, 24.726], [3.292, 2.572, 17.373], [2.739, 2.153, 19.293], [5.708, 4.198, 20.647], [9.034, 0.685, 18.704], [8.485, 5.812, 24.739], [9.638, 0.558, 24.309], [5.645, 0.564, 22.726], [1.799, 2.304, 23.214], [6.635, 2.266, 21.024], [5.674, 9.305, 24.673], [5.713, 10.427, 15.398], [7.051, 5.806, 23.21], [1.847, 4.138, 16.938], [8.166, 4.057, 22.931], [4.077, 7.69, 15.361], [3.236, 5.806, 24.737], [5.832, 7.407, 20.616], [7.053, 9.308, 23.209], [9.597, 5.91, 20.485], [3.854, 0.616, 20.116], [8.155, 9.255, 18.663], [2.062, 3.323, 15.041], [4.383, 7.551, 24.3], [1.798, 5.801, 23.213], [8.487, 9.307, 24.737], [5.064, 3.753, 17.491], [0.425, 5.808, 24.685], [7.051, 2.308, 23.216], [9.435, 9.17, 20.432], [1.503, 2.397, 21.068], [6.764, 9.301, 21.131], [8.409, 4.585, 17.232], [7.047, 5.722, 21.106], [8.085, 9.042, 16.628], [1.464, 9.386, 20.999], [9.991, 3.568, 14.149], [8.487, 2.306, 24.744], [5.674, 5.805, 24.677], [0.427, 2.303, 24.688], [2.915, 4.053, 22.928], [10.349, 5.549, 12.701], [4.437, 8.55, 19.897], [6.427, 10.291, 18.71], [2.857, 5.823, 19.413], [9.671, 4.722, 15.786], [5.218, 8.888, 16.686], [9.695, 7.494, 12.746], [4.455, 3.172, 19.519], [1.851, 7.655, 19.065], [3.435, 9.599, 17.372], [9.695, 7.694, 18.49], [6.367, 4.778, 18.811], [0.436, 2.032, 15.033], [7.522, 0.514, 14.489], [1.39, 4.86, 13.901], [5.041, 6.171, 14.343], [3.79, 2.141, 12.791], [10.428, 0.51, 20.42], [2.643, 7.347, 11.653], [4.425, 6.364, 10.933], [3.79, 3.351, 14.172], [7.954, 4.329, 12.649], [0.033, 3.017, 16.819], [3.247, 5.43, 13.558], [0.618, 7.297, 16.904], [5.342, 0.177, 11.853], [1.712, 3.887, 19.116], [0.578, 5.625, 17.98], [1.075, 5.634, 15.621], [8.686, 1.44, 15.817]]}, "structure_after_r2SCAN": {"cell_angstrom": [10.5, 10.5, 30.0], "elements": "Si Si O O O O O Si O O Si O O O Si O O O Si O O Si Si O O O O Si O O O O Si O Si O Si O Si O O O O O Si O Si Si Si O O Si Si O O O O O O Si O O O O O Si O Si Si O Si O O O O Hf O Hf Hf Hf O O O O O O Hf Hf Hf O O O Hf Hf Hf O O O O O Hf O O O O Hf Hf O O Hf O Hf O O O Hf Hf O O O Hf Hf O O Hf O Hf Hf O Hf O Hf O O O O O O O O O O O O O O O Mg Mg Po Mg O O O O O Mg Po Mg Po O Po Po O Mg O O O Po O O O O O", "tags": "000111010100000011001001000110110001111011011111100000000101101100010110222122122112112112122112112122221111222212121212121111222122111111112222111111111111111111111111111111", "positions_angstrom": [[7.484, 8.54, 6.22], [7.099, 0.85, 6.208], [1.597, 6.34, 5.877], [6.684, 2.196, 13.86], [5.5, 4.197, 12.262], [8.089, -0.069, 11.6], [4.735, 9.194, 8.886], [1.16, 9.96, 12.746], [6.748, 2.186, 5.342], [0.224, 10.359, 11.459], [2.865, 2.581, 6.345], [6.34, 3.605, 7.452], [8.898, 7.745, 6.266], [1.711, 3.65, 5.908], [1.023, 4.974, 6.519], [5.766, 0.5, 7.108], [9.287, 6.536, 15.77], [0.706, 0.236, 14.043], [5.43, 6.338, 5.983], [4.28, 2.982, 5.705], [6.867, 2.222, 11.238], [6.027, 9.98, 8.358], [9.657, 0.68, 8.038], [9.912, 2.906, 11.527], [5.428, 6.012, 7.598], [2.886, 7.628, 7.834], [1.308, 4.886, 8.121], [5.046, 4.816, 10.765], [1.426, 6.205, 10.452], [9.919, 5.189, 6.327], [6.665, 0.364, 9.5], [1.034, 8.294, 12.874], [6.574, 5.019, 8.235], [10.076, 2.051, 8.833], [5.82, 3.424, 5.912], [1.597, 2.971, 10.158], [6.72, 0.616, 11.058], [3.557, 1.222, 10.254], [8.124, 7.657, 15.448], [6.456, 7.503, 5.554], [2.772, 10.145, 12.355], [9.968, 4.622, 9.725], [7.07, 8.876, 7.768], [6.661, 6.968, 15.589], [6.749, 3.155, 12.538], [6.381, 4.888, 9.831], [9.561, 4.026, 12.663], [3.846, 0.77, 11.82], [9.393, 9.681, 10.784], [3.097, 2.569, 7.944], [2.08, 8.963, 5.748], [1.762, 10.338, 6.579], [2.645, 7.499, 6.23], [8.332, 1.097, 7.228], [2.472, 10.2, 8.022], [7.482, 9.965, 5.408], [10.321, 6.966, 8.278], [2.519, 8.697, 10.2], [4.007, 6.961, 5.54], [0.494, 5.779, 9.201], [9.271, 8.133, 11.017], [2.395, 1.121, 5.824], [9.401, 10.095, 9.204], [4.016, 3.826, 10.053], [0.201, 0.15, 6.908], [9.241, 6.435, 7.157], [7.943, 5.784, 7.848], [10.496, 3.086, 10.005], [3.154, 8.936, 8.756], [8.45, 8.309, 14.023], [3.059, 2.617, 9.565], [5.884, 4.93, 5.256], [5.647, 3.793, 22.582], [5.65, 7.293, 22.575], [8.175, 0.3, 22.776], [0.266, 7.254, 20.365], [8.172, 7.298, 22.773], [4.391, 0.293, 24.159], [2.833, 9.129, 19.123], [9.64, 3.795, 24.171], [2.921, 7.29, 22.766], [4.476, 5.483, 20.532], [1.438, 0.262, 18.783], [0.4, 0.306, 22.578], [5.087, 4.271, 15.345], [1.595, 5.614, 20.9], [4.392, 3.791, 24.164], [5.828, 0.32, 20.337], [8.655, 2.274, 17.574], [5.681, 2.045, 24.539], [6.664, 2.264, 17.311], [0.396, 3.793, 22.588], [9.641, 7.296, 24.16], [8.271, 5.404, 18.869], [0.384, 3.939, 20.41], [3.241, 2.039, 24.594], [9.28, 3.232, 19.428], [3.544, 4.976, 17.553], [0.432, 9.048, 24.522], [7.106, 7.188, 18.921], [1.809, 9.044, 23.055], [0.399, 7.292, 22.577], [2.925, 0.296, 22.768], [3.242, 9.041, 24.58], [3.335, 2.333, 17.254], [2.8, 1.848, 19.145], [5.738, 3.911, 20.502], [9.022, 0.436, 18.644], [8.491, 5.551, 24.592], [9.644, 0.297, 24.162], [5.652, 0.303, 22.58], [1.805, 2.043, 23.068], [6.75, 2.026, 20.921], [5.68, 9.044, 24.526], [5.768, 10.153, 15.322], [7.057, 5.546, 23.064], [1.877, 3.913, 16.869], [8.172, 3.796, 22.785], [4.037, 7.467, 15.36], [3.242, 5.546, 24.59], [5.78, 7.115, 20.46], [7.059, 9.048, 23.063], [9.604, 5.611, 20.45], [3.869, 0.212, 20.011], [8.133, 9.011, 18.625], [2.089, 3.173, 14.964], [4.39, 7.29, 24.154], [1.804, 5.54, 23.067], [8.494, 9.047, 24.591], [5.115, 3.507, 17.352], [0.431, 5.548, 24.538], [7.057, 2.047, 23.07], [9.461, 8.926, 20.33], [1.497, 2.079, 20.915], [6.666, 9.046, 20.948], [8.422, 4.346, 17.198], [7.058, 5.477, 20.94], [8.162, 8.812, 16.62], [1.506, 9.092, 20.873], [10.022, 3.437, 14.107], [8.493, 2.046, 24.598], [5.68, 5.545, 24.531], [0.433, 2.043, 24.541], [2.921, 3.792, 22.782], [10.344, 5.456, 12.694], [4.354, 7.936, 19.402], [6.39, 10.049, 18.583], [2.929, 5.659, 19.317], [9.666, 4.519, 15.753], [5.18, 8.692, 16.654], [9.714, 7.396, 12.692], [4.604, 2.684, 19.424], [1.723, 7.417, 18.883], [3.4, 9.475, 17.235], [9.562, 7.297, 18.448], [6.343, 4.551, 18.681], [0.461, 1.873, 14.959], [7.514, 0.328, 14.426], [1.384, 4.734, 13.863], [5.017, 6.039, 14.272], [3.854, 2.018, 12.752], [10.48, 0.265, 20.307], [2.633, 7.293, 11.605], [4.454, 6.288, 11.039], [3.794, 3.269, 14.074], [7.952, 4.234, 12.693], [0.066, 2.792, 16.747], [3.227, 5.312, 13.511], [0.537, 7.01, 16.903], [5.375, 0.072, 11.806], [1.842, 3.612, 19.036], [0.505, 5.301, 17.943], [1.1, 5.456, 15.612], [8.722, 1.194, 15.737]]}, "run_times": ["melt and quench of 2 cells with the learned potential PET-MAD, 64 runs (174 atoms): 2,159 to 5,844 s each on 4 vCPUs (AMD EPYC, Intel Xeon).", "r²SCAN relaxation, 128 runs (174 atoms): 508 to 2,954 s each on 16 vCPUs (AMD EPYC, Intel Xeon).", "HSE06 single point, 4 runs (174 atoms): 959 to 1,443 s each on 16 vCPUs (AMD EPYC)."]}